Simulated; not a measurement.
{"formula": "C14H12CoF2O6", "space_group": "P2_1/c", "property": "effective masses", "method": {"name": "r²SCAN+rVV10 without spin–orbit coupling or phonons, as the bare bands' conductivity masses, averaged over each edge's carriers at 300 K", "program": "The DFT code and BoltzTraP2 26.3.1"}, "notes": ["The layers lie in the bc plane.", "A carrier's mass is the harmonic mean over directions.", "The distance to the next band is the least at one k-point, among the states within 0.1 eV of the edge.", "A density-of-states mass is that of one band with both spins which would hold as many carriers.", "The moments are held in their order, which a real crystal may have lost at 300 K. Another order, even of nearly the same energy, can halve or double a heavy mass.", "Values are capped at 50 mₑ. A heavier mass is only rough, and the interpolation's noise can make it far too light.", "Coordinates of k are in the reciprocal axes of the conventional cell.", "The remaining notes are on the crystal's structure and ground state.", "Without a U, the gap in r²SCAN+rVV10 of a compound with moments on an open d shell can be several times too narrow.", "r²SCAN+rVV10 can choose the wrong magnetic order, or give one to a crystal that really has none."], "caution": "Some of these results are doubtful; see the notes after them.", "values": {"electron_mass_mₑ": 14, "electron_masses_by_direction_mₑ": {"along b": 7.0, "along c": 14, "normal to the bc plane": "over 50"}, "electron_mass_within_layers_mₑ": 9.3, "electron_density_of_states_mass_mₑ": 4.9, "effective_density_of_conduction_states_at_300_K_per_cm3": 2.8e+20, "conduction_bottom_at": "zone-boundary point k = (0.5, 0, 0)", "distance_to_the_next_conduction_band_of_its_spin_eV": 0.0, "distance_to_the_conduction_bottom_of_the_other_spin_eV": 0.71, "hole_mass_mₑ": 13, "hole_masses_by_direction_mₑ": {"along b": 8.3, "along c": 9.3, "normal to the bc plane": "over 50"}, "hole_mass_within_layers_mₑ": 8.8, "hole_density_of_states_mass_mₑ": 5.3, "effective_density_of_valence_states_at_300_K_per_cm3": 3e+20, "valence_top_at": "zone-boundary point k = (0.5, 0, 0)", "distance_to_the_next_valence_band_of_its_spin_eV": 0.0, "distance_to_the_valence_top_of_the_other_spin_eV": 0.66}, "structure": {"cell": {"a": 14.694, "b": 6.581, "c": 7.099, "beta": 100.21}, "sites": [["Co", "2a", 0, 0, 0], ["H", "4e", 0.0307, 0.1444, 0.401], ["H", "4e", 0.0737, 0.1312, 0.6192], ["H", "4e", 0.2071, 0.1212, 0.9128], ["H", "4e", 0.252, 0.0198, 0.392], ["H", "4e", 0.3717, 0.1694, 0.0774], ["H", "4e", 0.4158, 0.5285, 0.0645], ["C", "4e", 0.1251, 0.7327, 0.2856], ["C", "4e", 0.2208, 0.7022, 0.3894], ["C", "4e", 0.2536, 0.5072, 0.442], ["C", "4e", 0.2789, 0.63, 0.933], ["C", "4e", 0.3441, 0.4793, 0.5339], ["C", "4e", 0.3692, 0.6553, 0.0272], ["C", "4e", 0.3996, 0.6495, 0.5742], ["O", "4e", 0.0662, 0.2216, 0.5081], ["O", "4e", 0.0681, 0.5828, 0.2737], ["O", "4e", 0.1037, 0.5972, 0.7116], ["F", "4e", 0.4874, 0.6241, 0.6666]], "relaxed_in": "r²SCAN+rVV10", "starting_structure": "a measured one from the Crystallography Open Database"}, "ground_state": {"method": "r²SCAN+rVV10", "program": "dft", "energy_above_hull_meV_per_atom": 206, "magnetic_order": "ferromagnetic", "kind_of_order_is_decided_in_this_method": false}, "notes_on_the_results": {"notes": ["Electrons, whose edge lies at the zone-boundary point k = (0.5, 0, 0): 7.04 mₑ along b, 13.7 along c and 1700 normal to the bc plane, with a harmonic mean of 13.9. Within the layers the mass runs from 7.04 mₑ along b to 13.7 along c, with a harmonic mean of 9.31. Their density-of-states mass, that of one band with both spins which would hold as many carriers as all their valleys do, is 4.94 mₑ. At the edge's own wavevector, the next band of its spin lies 0.13 eV higher. Among the states within 0.1 eV of the edge, that vertical distance falls to zero. The other spin's edge lies about 0.71 eV higher.", "Holes, whose edge lies at the zone-boundary point k = (0.5, 0, 0): 8.35 mₑ along b, 9.35 along c and over 1400 normal to the bc plane, with a harmonic mean of 13.2. Within the layers the mass runs from 8.35 mₑ along b to 9.35 along c, with a harmonic mean of 8.82. Their density-of-states mass, that of one band with both spins which would hold as many carriers as all their valleys do, is 5.29 mₑ. At the edge's own wavevector, the next band of its spin lies 0.05 eV lower. Among the states within 0.1 eV of the edge, that vertical distance falls to zero. The other spin's edge lies about 0.66 eV lower.", "The gap of these bands, 1.73 eV, is well under HSE06's, 4.25, but HSE06 can overstate the gaps of such compounds, so either may be the nearer.", "The remaining notes are on the crystal's structure and ground state.", "The magnetic order is undecided, since the lowest states are too close to rank with confidence."], "on_the_method": {"known_error": "We have no test on magnets or on bands as narrow as its electrons' and holes', whose masses depend strongly on the functional, and whose real carriers often hop as small polarons."}}, "run_times": {"this_property": ["r²SCAN+rVV10 single point with band energies, 4 runs (70 atoms, 60 k-points, spin-polarised): from 70 s (bands at 32 k-points) to 3.4 min (bands at 320 k-points) on 16 vCPUs (AMD EPYC), summing to 9.4 min.", "BoltzTraP2, band interpolation and Boltzmann transport (70 atoms, 6 bands, 63 irreducible k-points): 3 s on 4 vCPUs (AMD EPYC).", "Together these used 2.5 vCPU-hours."]}}